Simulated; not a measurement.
{"formula": "YbCN3H3", "space_group": "P6_3/m", "property": "Bader charges", "method": {"name": "r²SCAN, with Bader's analysis of the density", "program": "our DFT code", "known_error": "In our tests on over 100 crystals, our DFT code's and VASP's mean charges of an element differed by 0.01 e in the median, and by about 0.3 e at most, in perchlorates, where our DFT code's match a calculation with all the electrons."}, "notes": ["A Bader charge is not an oxidation state: in a salt it's usually smaller, and in an alloy it also counts how the atoms share the space.", "Our own script averages the atoms' charges, and gives any maximum of the density on a bond between two like atoms of a non-metal or metalloid to those atoms.", "Electrons between the atoms, as in an electride, count as an atom's unless the density has a maximum there.", "The values leave out spin–orbit coupling.", "The remaining notes are on the crystal's structure and ground state.", "r²SCAN binds trivalent Yb too weakly, by about 0.6 eV for each Yb atom beyond its usual error, and divalent YbCl₂ by 0.4, in our tests against measurement."], "caution": "The crystal's structure or ground state is in some doubt; see the notes after the results.", "structure": {"cell": {"a": 5.31, "c": 6.602}, "sites": [["Yb", "2b", 0, 0, 0], ["C", "2c", "1/3", "2/3", 0.25], ["N", "6h", 0.1028, 0.3914, 0.25], ["H", "6h", 0.4895, 0.0793, 0.25]], "relaxed_in": "r²SCAN", "starting_structure": "a measured one from the Crystallography Open Database"}, "values": {"mean_charges_e": {"Yb": 1.64, "C": 1.55, "N": -1.38, "H": 0.31}, "mean_basin_volumes_Å3": {"Yb": 15.8, "C": 5.3, "N": 15.5, "H": 4.4}}, "ground_state": {"method": "r²SCAN", "program": "our DFT code", "energy_above_hull_meV_per_atom": 69, "magnetic_order": "none"}, "notes_on_the_results": {"notes": ["The remaining notes are on the crystal's structure and ground state.", "r²SCAN puts ytterbium's filled 4f states too high, which often closes a gap. In that functional the crystal's electrons nearly fill whole bands, so the real one may well be a semiconductor.", "Spin–orbit coupling takes the ground state's density of states at the Fermi level from 0.22 to 1.00 per eV per atom. So large a change may come from a sharp peak, and is then unreliable."]}, "run_times": {"this_property": ["Our DFT code, r²SCAN single point with Bader charges (16 atoms, 800 k-points): 10 s on 16 vCPUs (AMD EPYC)."]}}